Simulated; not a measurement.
{"formula": "Co3O4", "space_group": "Fd-3m", "property": "the elastic constants, and the bulk, shear and Young's moduli", "method": {"name": "small strains, starting from the crystal as relaxed in LDA", "program": "our DFT code", "run_in": "LDA", "as_run": ["Our DFT code strained the relaxed crystal, in LDA."], "in_general": "The cell is strained slightly along each independent direction, its atoms are relaxed, and the elastic constants are read from the stresses, in the ground state's own method and magnetic order. The moduli are Hill's means for a dense polycrystal at 0 K. They say how a perfect crystal gives at first, and nothing of when it yields or breaks. Our DFT code, VASP or ABINIT gives the forces and stresses, and our own scripts fit the constants to them. Outside our DFT code they also relax the atoms, and they correct VASP's stress for its cutoff.", "caveats": ["The ground state's runs didn't search the filling of the open d or f shell, so a state of lower energy, perhaps with a gap, may have been missed."]}, "notes": ["Our DFT code strained the relaxed crystal, in LDA."], "structure": {"origin_choice": 2, "cell": {"a": 7.89}, "sites": [["Co", "8a", 0.125, 0.125, 0.125], ["Co", "16d", 0.5, 0.5, 0.5], ["O", "32e", 0.2619, 0.2619, 0.2619]], "relaxed_in": "LDA", "starting_structure": "a measured one from the Crystallography Open Database"}, "values": {"bulk_modulus_in_GPa": 255, "shear_modulus_in_GPa": 84, "Young's_modulus_in_GPa": 226}, "notes_on_the_results": {"notes": ["Elastic constants in GPa (atoms relaxed under strains of about 1%): C₁₁ = 367, C₁₂ = 199, C₄₄ = 83.5.", "A polycrystal, by Hill's mean: bulk modulus 255 GPa, shear modulus 83.7 GPa, Young's modulus 226 GPa, Poisson's ratio 0.35."]}, "run_times": {"this_calculation": ["Our DFT code, LDA relaxation in a fixed cell for the elastic constants, 3 runs (14 atoms, 12×12×12 k-mesh, spin-polarised): from 35 s (3 steps) to 4.9 min (4 steps) on 16 vCPUs, summing to 8.1 min."]}}